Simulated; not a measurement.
{"formula": "FeV2Se5", "space_group": "Cmcm", "property": "magnetic ground state among collinear orders", "method": {"name": "r²SCAN+rVV10", "program": "dft", "known_error": "On metals of V to Ni other than oxides and halides in our tests, it told rightly whether a magnet has a net moment or is an antiferromagnet in 82 of 96, made strong magnets' net moments 14% too large on average, and gave moments to 13 of 22 that have no magnetic order. Its competing phases and elements may have used any of our builds. Put on one zero, their energies agreed within 0.13 meV per atom in nine of ten, but about one magnetic run in fifty ended in another state."}, "notes": ["The moments are spins alone, and a site's is that within a sphere whose radius is about 0.4 of its atom's shortest bond.", "A label such as Se1 counts that element's sites, in the structure's order.", "Plain r²SCAN's moments in the antiferromagnetic metals that we tested were about right where the measured ones are large, but 1 to 2 μB too high where those are about 2 μB or less. Plain r²SCAN also gives moments, small or large, to many metals that have no magnetic order.", "Without a U, r²SCAN+rVV10 can turn an insulating sulfide or selenide with moments into a metal, as r²SCAN did GaV₄S₈ in our tests, though most such metals had no gap in HSE06 either."], "caution": "Some of these results are doubtful; see the notes after them.", "values": {"magnetic_order": "antiferromagnetic", "kind_of_order_is_decided_in_this_method": false, "net_moment_μB_per_formula_unit": 0.0, "site_moments_μB": {"Fe": [3.01, -3.01], "V": [1.29, -1.29], "Se1": [0.06, -0.06], "Se2": [0.11, -0.11], "Se3": [0.09, -0.09]}, "list_of_orders": [{"order": "Fe opposed to V (spins opposed in all of the Fe–V pairs at 2.79 Å, none of the V–V pairs at 3.83 Å and none at 6.41 Å)", "energy_meV_per_magnetic_atom": 0}, {"order": "the ground state's order (spins opposed in all of the Fe–V pairs at 2.79 Å, none of the V–V pairs at 3.83 Å and all at 6.41 Å)", "energy_meV_per_magnetic_atom": 1.2}, {"order": "spins opposed in all of the Fe–V pairs at 2.79 Å, all of the V–V pairs at 3.83 Å and none at 6.41 Å", "energy_meV_per_magnetic_atom": 14.7}]}, "structure": {"cell": {"a": 3.387, "b": 12.892, "c": 15.434}, "sites": [["Fe", "4c", 0, 0.1903, 0.25], ["V", "8f", 0, 0.2809, 0.6019], ["Se", "4c", 0, 0.8198, 0.25], ["Se", "8f", 0, 0.0808, 0.1306], ["Se", "8f", 0, 0.3499, 0.0517]], "relaxed_in": "r²SCAN+rVV10", "starting_structure": "a calculated one, made by putting other elements into a structure from the Materials Project or the Crystallography Open Database and relaxing it with the learned potential PET-OMat"}, "ground_state": {"method": "r²SCAN+rVV10", "program": "dft", "energy_above_hull_meV_per_atom": 59}, "notes_on_the_results": {"notes": ["By their coarse meshes of k-points, the list's energies can be several meV off.", "The magnetic order is undecided, since the lowest states are too close to rank with confidence. One of them has a net moment of 0.7 μB per formula unit, and the values are for another. Spins are opposed in all of the Fe–V pairs at 2.87 Å and in none of the Fe–Fe pairs at 3.39 Å.", "This is the lowest state found from 20 collinear starts. The list's distances and energies, per Fe or V atom, are from rougher runs with fewer k-points, on the structure relaxed from parallel spins. With the two compared states relaxed and with the full k-points, this state lies 0.9 meV per Fe or V atom below the state that parallel spins led to. The order that is lowest in the list ends 0.9 meV per Fe or V atom above this one. Some spins of a parallel start turned over by themselves, so there is no relaxed parallel state to compare with. The list leaves out further states, from +15.0 up."]}}